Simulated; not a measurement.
{"formula": "ZrSnS2", "space_group": "P6_3/mmc", "property": "relaxed structure and formation energy", "method": {"name": "r²SCAN", "program": "dft", "known_error": "On compounds other than oxides and halides in our tests, it missed measured formation enthalpies by 0.06 eV per atom and volumes by 1.6% on average. Its competing phases and elements may have used any of our builds. Put on one zero, their energies agreed within 0.13 meV per atom in nine of ten, but about one magnetic run in fifty ended in another state."}, "notes": ["A learned potential took the relaxation's first steps, and DFT finished it. No distortion of lower symmetry was looked for, except any that an order of spins or orbitals brings, so the crystal may be unstable against one.", "The values with spin–orbit coupling rest on a further run, with no atom moved and the spins started along c. All the others leave it out.", "The hull is built from a list of measured and predicted phases of these elements, in the same method. Most of those were relaxed by a learned potential and then loosely by DFT, which in a few left the potential's cell as it was.", "In our tests the cohesive energies of 22 transition metals missed by 0.4 eV per atom on average, and a compound carries its elements' errors in proportion.", "The states at the Fermi level are averaged over about 0.1 eV.", "Our list of phases has no other structure of this formula, so none was compared.", "r²SCAN can give a metal moments that are too large, or that the real one lacks, and can choose the wrong order."], "caution": "Some of these results are doubtful; see the notes after them.", "structure": {"cell": {"a": 3.529, "c": 17.553}, "sites": [["Zr", "2c", "1/3", "2/3", 0.25], ["Sn", "2a", 0, 0, 0], ["S", "4e", 0, 0, 0.1597]], "relaxed_in": "r²SCAN", "before_relaxation": {"source": "a calculated one from the Alexandria database", "space_group": "P6_3/mmc", "cell": {"a": 3.545, "c": 17.629}, "sites": [["Zr", "2c", "1/3", "2/3", 0.25], ["Sn", "2a", 0, 0, 0], ["S", "4e", 0, 0, 0.1598]]}}, "values": {"formation_energy_eV_per_atom": -1.212, "energy_above_hull_meV_per_atom": 132, "cohesive_energy_eV_per_atom": 4.93, "band_gap_eV": 0.0, "states_at_fermi_level_per_eV_per_atom": 0.34, "unenhanced_sommerfeld_coefficient_mJ_per_K2_per_mol_of_atoms": 0.8, "density_g_per_cm3": 4.81, "volume_Å3_per_atom": 23.66, "magnetic_order": "ferromagnetic", "kind_of_order_is_decided_in_this_method": false, "net_moment_μB_per_formula_unit": 0.69, "formation_energy_with_spin_orbit_eV_per_atom": -1.209, "band_gap_with_spin_orbit_eV": 0.0, "states_at_fermi_level_with_spin_orbit_per_eV_per_atom": 0.34, "dimensions_of_bonding": 3, "is_polar": false, "nearest_neighbours_Å": {"Zr–S": 2.58, "Sn–S": 2.8}, "neighbours": {"Zr": "6 S at 2.58 Å and 6 Zr at 3.53 Å [ZrS₆ trigonal prism]", "Sn": "2 S at 2.80 Å (180° apart) and 6 Sn at 3.53 Å", "S": "3 Zr at 2.58 Å and 1 Sn at 2.80 Å"}, "lowest_mixture_of_other_formulas": [{"formula": "ZrS2", "space_group": "P-3m1", "share_of_atoms": 0.75, "formation_energy_eV_per_atom": -1.793, "structure_is_from": "the Materials Project"}, {"formula": "Sn", "share_of_atoms": 0.25}], "energy_above_that_mixture_meV_per_atom": 132}, "notes_on_the_results": {"notes": ["Through its 6 S, Zr shares edges with 6 Zr. That count leaves out Sn.", "The formation energy is relative to ω-Zr (lower in r²SCAN than its usual form), grey Sn and orthorhombic S₈.", "The magnetic order is undecided, since the lowest states are too close to rank with confidence."]}, "run_times": {"relaxation_and_ground_state": ["The learned potential PET-MAD, first guess at the structure, which DFT may not use (8 atoms): 14 s on 4 vCPUs (AMD EPYC).", "r²SCAN single point, 6 runs (8 atoms): from 6 s (200 k-points, light settings) to 18 s (200 k-points, spin-polarised, light settings) on 4 vCPUs (Intel Xeon), summing to 83 s.", "r²SCAN single point, 7 runs (spin-polarised): from 4 s (16 atoms, 100 k-points, light settings) to 42 s (32 atoms, 72 k-points, light settings) on 16 vCPUs, summing to 2.0 min.", "r²SCAN relaxation, 3 runs (spin-polarised): from 11 s (8 atoms, 363 k-points, 5 steps) to 80 s (16 atoms, 392 k-points, 5 steps) on 16 vCPUs, summing to 1.7 min.", "r²SCAN single point with band energies (8 atoms, 784 k-points, bands at 135 k-points, spin-polarised): 8 s on 16 vCPUs (AMD EPYC).", "r²SCAN single point with density of states (8 atoms, 128 k-points, 1,024-point k-mesh for the density of states, spin-polarised): 32 s on 16 vCPUs (Intel Xeon).", "r²SCAN+SOC single point with density of states (8 atoms, 128 k-points, 1,024-point k-mesh for the density of states): 21 s on 16 vCPUs (Intel Xeon).", "Together these used 83 vCPU-minutes."]}}